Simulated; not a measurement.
{"formula": "ZnSc2S4", "space_group": "Fd-3m", "property": "the gap and the moments in HISS, a hybrid with two range separations", "method": {"name": "a middle-range hybrid, starting from the crystal as relaxed in r²SCAN", "program": "dft", "run_in": "HISS", "in_general": "HISS has exact exchange only at middle range (Lucero et al., 2012). Spin–orbit coupling and zero-point motion are left out. Allowing for those, in our tests it usually beat HSE06 in main-group semiconductors above 1.5 eV (tetrahedral ones mostly within 0.3), copper and silver halides, and wide-gap ionic crystals, though there it stays too narrow. Narrower gaps were too wide, and transition-metal oxides' by up to 3 eV. The DFT code gives the levels and the moments, and our own scripts find the band edges among them.", "caveats": ["The authors of HISS fitted its three parameters partly to the band gaps of a small set of solids, and this crystal may have been among them."]}, "notes": ["The DFT code calculated the crystal as relaxed in r²SCAN, with no atom moved, in HISS, which has exact exchange only at middle range, on PBE: at most 36%, where two electrons are 0.8 Å apart, and none where they meet or are far apart."], "values": {"band_gap_by_HISS_in_eV": 2.07, "excess_of_the_least_direct_gap_over_the_band_gap_by_HISS_in_eV": 0}, "structure": {"origin_choice": 2, "cell": {"a": 10.491}, "sites": [["Zn", "8a", 0.125, 0.125, 0.125], ["Sc", "16d", 0.5, 0.5, 0.5], ["S", "32e", 0.2545, 0.2545, 0.2545]], "relaxed_in": "r²SCAN", "starting_structure": "a calculated one from the Materials Project"}, "notes_on_the_results": {"notes": ["Band gap (HISS): 2.07 eV, direct, at Γ. r²SCAN's own gap is 0.93 eV, and direct."]}, "run_times": {"this_calculation": ["HISS single point (14 atoms, 4×4×4 k-mesh): 39 s on 16 vCPUs (Intel Xeon)."]}}